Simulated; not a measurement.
{"formula": "LaYAsS", "space_group": "R3m", "property": "optical response and colour of a metal", "method": {"name": "r²SCAN+rVV10", "program": "dft", "known_error": "In our tests on 21 metals, its reflectance near 633 nm missed the measured one by 4 percentage points in the median, but by 19 to 28 in copper, TiN and AuAl₂, and in an earlier test by 38 in VN."}, "notes": ["The spectrum is that of independent particles, without local fields or spin–orbit coupling. The free electrons' damping isn't calculated, but taken as 0.1 eV. The transitions between bands are smeared by 0.1 eV, and their lifetimes, which would smooth peaks and dips, are left out.", "A reflectance is a flat surface's at normal incidence, and the colour is that of its mirror reflection in daylight. They and ε are means over polarisations. The film is free-standing and has that mean ε, and the sunlight is AM1.5G. The sphere is far smaller than the wavelength, and a value for a range is a mean over photon energy. The dip is the lowest clear local minimum from 390 to 750 nm, and its place is only rough.", "r²SCAN+rVV10 misplaces the f levels of La, so the transitions from or to them are unreliable.", "The lowest plasmon is taken as the first energy at which ε₁ rises through zero with an ε₂ under 2, or under 5 if that zero is sharp. The strongest peak of energy loss can lie far higher."], "structure": {"cell": {"a": 4.133, "c": 20.227}, "sites": [["La", "3a", 0, 0, 0], ["Y", "3a", 0, 0, 0.4992], ["As", "3a", 0, 0, 0.2444], ["S", "3a", 0, 0, 0.7554]], "relaxed_in": "r²SCAN+rVV10", "starting_structure": "a calculated one from the Alexandria database"}, "values": {"unscreened_plasma_energy_of_free_electrons_eV": 4.54, "least_unscreened_plasma_energy_over_polarisations_eV": 4.37, "polarisation_of_plasmon_and_onset": "along c", "lowest_plasmon_eV": 1.63, "interband_onset_eV": null, "width_of_clear_window_above_plasmon_eV": 0.46, "reflectance_percent": {"450 nm": 27, "550 nm": 23, "633 nm": 14, "650 nm": 12}, "permittivity_at_633_nm": {"ε1": 4.6, "ε2": 1.3}, "dip_in_reflectance": {"wavelength_nm": 730, "reflectance_percent": 4}, "interband_ε2": {"0.5 eV": 7.6, "0.75 eV": 1.8, "1 eV": 0.78, "1.25 eV": 0.46, "1.5 eV": 0.38, "2 eV": 1.2, "3 eV": 5.6, "5 eV": 7.6}, "colour_CIELAB": {"L*": 54, "a*": -8, "b*": -8, "C*": 12}, "sunlight_absorbed_by_an_opaque_piece_percent": 54, "daylight_through_a_10_nm_film_percent": 68, "width_of_hyperbolic_range_eV": 0.0, "absorption_of_a_small_sphere_in_water_um2_per_um3": {"400 to 700 nm": 9.3, "700 to 1350 nm": 25}, "mean_interband_ε2_from_800_to_2500_nm": 1.5}, "ground_state": {"method": "r²SCAN+rVV10", "program": "dft", "energy_above_hull_meV_per_atom": 27, "magnetic_order": "none"}, "notes_on_the_results": {"notes": ["The free electrons' plasma energy is 4.54 eV (4.4 across c and 4.9 along c). The plasmon is given for light polarised along c, where the crystal conducts best. With the transitions between bands, the lowest plasmon lies at 1.63 eV, where that polarisation's ε₁ rises through zero and ε₂, with the free electrons' part, is 0.90. By axis, the lowest plasmons are: 1.58 eV across c and 1.63 eV along c.", "Up to 8 eV, the mean ε₂ of the transitions between bands has a local peak of 8.2 at 7.5 eV. For light polarised along c, the ε₂ of the transitions between bands is already over 1 at 0.3 eV, the lowest energy that is looked at, so no onset is given. But it falls under 1 higher up. Counting only energies below 5 eV, it stays there longest from 0.39 eV, and that stretch ends at 2.09 eV. It stays under 1 from the plasmon up to 2.09 eV, which is a clear window of 0.46 eV.", "At 633 nm, depending on the polarisation, it reflects 16% across c and 11% along c, a contrast of 5 points.", "Between 0.5 and 5 eV, a small sphere of it in water absorbs with its most prominent peak at 1.39 eV, where its cross-section for each volume is 124 μm² per μm³ and ε is −3.7 + 1.1i for the polarisation that absorbs most. The sphere's plasmon needs ε₁ near −3.5 and a small ε₂.", "From 7.11 eV to 7.43 eV, ε₁ is negative for one polarisation and positive for another. But to count as hyperbolic it has to be larger in size than ε₂ in both, and no such range is 0.05 eV wide. Within that stretch it comes nearest at 7.35 eV, where ε is −0.51 + 7.6i across c and 0.66 + 8.6i along c."]}, "run_times": {"this_property": ["r²SCAN+rVV10 single point with independent-particle optics (4 atoms, 784 k-points, 68 bands, k·p interpolation between the k-points): 45 s on 4 vCPUs (AMD EPYC)."]}}